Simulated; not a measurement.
{"formula": "Sr6Ag5", "space_group": "Immm", "property": "plasma frequency and Fermi velocity", "method": {"name": "r²SCAN", "program": "The DFT code and BoltzTraP2 26.3.1", "known_error": "In our tests on 28 metals, its plasma frequencies missed the measured ones by 13% in the median and were mostly too high, most of all in the magnets Fe and FeSn, at 1.7 and 2.6 times the measured."}, "notes": ["BoltzTraP2 interpolated the bands from 1734 irreducible k-points. The sums over the Fermi surface are at 300 K, without spin–orbit coupling. The plasma frequency is Drude's, unscreened. All electrons are taken to have one mean free path λ, which isn't calculated. Correlations that make electrons heavier are left out."], "values": {"plasma_frequency_eV": 3.43, "rms_fermi_velocity_1e5_m_per_s": 4.22, "resistivity_times_mean_free_path_1e-16_ohm_m2": 19.1, "lowest_plasma_frequency_eV": 2.93, "highest_plasma_frequency_eV": 3.93, "resistivity_times_mean_free_path_along_best_axis_1e-16_ohm_m2": 16.0, "resistivity_times_mean_free_path_along_worst_axis_1e-16_ohm_m2": 24.0}, "structure": {"cell": {"a": 5.515, "b": 7.813, "c": 16.527}, "sites": [["Sr", "4g", 0, 0.2472, 0], ["Sr", "8l", 0, 0.2515, 0.3324], ["Ag", "2b", 0, 0.5, 0.5], ["Ag", "4i", 0, 0, 0.1668], ["Ag", "4j", 0.5, 0, 0.3331]], "relaxed_in": "r²SCAN", "starting_structure": "a calculated one from the Alexandria database"}, "ground_state": {"method": "r²SCAN", "program": "dft", "energy_above_hull_meV_per_atom": 69, "magnetic_order": "none"}, "notes_on_the_results": {"notes": ["The plasma frequency is 3.93 eV along b, 3.36 along c and 2.93 along a, with a root mean square of 3.43. On their own k-mesh, these sums have 0.82 states per eV and atom at the Fermi level.", "The resistivity times λ is 16.0 × 10⁻¹⁶ Ω m² along b, 18.9 along c and 24.0 along a, with a harmonic mean of 19.1."]}, "run_times": {"this_property": ["r²SCAN single point with band energies, 10 runs (11 atoms, 135 k-points): from 11 s (bands at 110 k-points) to 1.8 min (bands at 867 k-points) on 16 vCPUs, summing to 5.2 min.", "BoltzTraP2, band interpolation and Boltzmann transport, 5 runs (11 atoms, 6 bands): from 3 s (42 irreducible k-points) to 19 s (1,734 irreducible k-points) on 4 vCPUs (AMD EPYC), summing to 39 s.", "Together these used 86 vCPU-minutes."]}}